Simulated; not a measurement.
{"formula": "Pd5Cu2Ag", "space_group": "I4/mmm", "property": "electric field gradients and quadrupole couplings", "method": {"name": "r²SCAN", "program": "our DFT code", "known_error": "In our tests on 74 crystals, 83 quadrupole couplings of various elements lay typically 10% from the measured ones, and within 25% four times in five, though small ones can be far off."}, "notes": ["The gradients are for atoms at rest. Vzz is the tensor's principal value of largest size. A coupling is the size of eQVzz/h, for the isotope's tabulated quadrupole moment Q (Stone, IAEA, INDC(NDS)-0833, 2021). A site's number counts its element's sites in the structure's order."], "caution": "Some of these results are doubtful; see the notes after them.", "structure": {"cell": {"a": 5.426, "c": 7.82}, "sites": [["Pd", "2a", 0, 0, 0], ["Pd", "8f", 0.25, 0.25, 0.25], ["Cu", "4c", 0, 0.5, 0], ["Ag", "2b", 0, 0, 0.5]], "relaxed_in": "r²SCAN", "starting_structure": "a calculated one from the Alexandria database"}, "values": {"sites": {"Pd1": {"Vzz_1e21_V_per_m2": -0.63, "asymmetry": 0.0, "isotope": "105Pd", "quadrupole_coupling_size_MHz": 10.1, "highest_NQR_line_MHz": 3.03}, "Pd2": {"Vzz_1e21_V_per_m2": -2.62, "asymmetry": 0.33, "isotope": "105Pd", "quadrupole_coupling_size_MHz": 41.8, "highest_NQR_line_MHz": 12.3}, "Cu": {"Vzz_1e21_V_per_m2": 0.58, "asymmetry": 0.96, "Vzz_axis": "at right angles to c (towards a neighbouring Ag)", "isotope": "63Cu", "quadrupole_coupling_size_MHz": 3.08, "highest_NQR_line_MHz": 1.76}, "Ag": {"Vzz_1e21_V_per_m2": -2.64, "asymmetry": 0.0}}}, "ground_state": {"method": "r²SCAN", "program": "our DFT code", "energy_above_hull_meV_per_atom": 30, "magnetic_order": "none"}, "notes_on_the_results": {"notes": ["By Löwdin's projections, Cu's d orbitals hold 9.79 electrons, and dxy + dx²−y² − (dxz + dyz)/2 − dz² is −0.01, with z along the axis of Vzz. These counts move charge from anions to cations, so they compare only between sites with like neighbours, and to about 0.03 electron. A positive imbalance makes Vzz more positive, but uneven p orbitals, which aren't counted, often outweigh it.", "The gradient at Pd1 and Pd2 is what is left of large parts that cancel. In our repeats of gradients over 0.3 × 10²¹ V/m² that passed our other checks, our DFT code's and VASP's sizes differed by over a quarter at 3 of 36 sites of Pd and 12 of 55 of Pt.", "At Pd1, Pd2 and Ag, a coarser mesh of k-points may change the gradient by up to a quarter, or by 0.04 × 10²¹ V/m² where it is small.", "Where the asymmetry is near 1, Vzz's sign and axis say little."]}, "run_times": {"this_property": ["Our DFT code, r²SCAN single point with electric field gradients (8 atoms, 15×15×15 k-mesh): 16 s on 16 vCPUs (AMD EPYC).", "Our DFT code, r²SCAN single point with electric field gradients (8 atoms, 12×12×12 k-mesh): 29 s on 4 vCPUs (AMD EPYC).", "Our DFT code, r²SCAN single point (8 atoms, 9×9×9 k-mesh): 22 s on 4 vCPUs (AMD EPYC).", "Together these used 7.7 vCPU-minutes."]}}